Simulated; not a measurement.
{"formula": "MgSi23", "space_group": "Pm-3n", "property": "electronic permittivity and Born charges", "method": {"name": "HSE06 perturbation theory, with the ions held, on the structure from r²SCAN", "program": "dft", "known_error": "In our tests of HSE06 on 19 crystals without moments, the electronic permittivity was typically 2% from the measured one, and at worst 35% too low."}, "notes": ["HSE06, or a U, can also open a gap in a crystal that is really a metal, and an insulator's response then doesn't apply to it.", "The structure's stability wasn't tested in HSE06."], "caution": "Some of these results are doubtful; see the notes after them.", "structure": {"cell": {"a": 10.193}, "sites": [["Mg", "2a", 0, 0, 0], ["Si", "6c", 0.25, 0, 0.5], ["Si", "16i", 0.183, 0.183, 0.183], ["Si", "24k", 0, 0.3079, 0.117]], "relaxed_in": "r²SCAN", "starting_structure": "a calculated one from the Alexandria database"}, "values": {"electronic_permittivity": null, "refractive_index": null, "principal_refractive_indices": null, "birefringence": null, "reflectance_below_the_gap": null, "electronic_polarisability_Å3_per_formula_unit": null, "electronic_permittivity_tensor": null, "born_charges_e": null}, "ground_state": {"method": "r²SCAN", "program": "dft", "energy_above_hull_meV_per_atom": 128, "magnetic_order": "none"}, "notes_on_the_results": {"notes": ["The numbers that follow are only as calculated, and are too unsure to count as results. The response to a field didn't converge with the k-points of our usual mesh, and no finer one was run. In HSE06 the least direct gap is under our limit of 0.3 eV, below which the response to a field may not be converged.", "Electronic permittivity ε∞, with the ions held: 21.78. Well below the gap and above the vibrations, the mean gives a refractive index of 4.666.", "Born charges in e, as means over directions: Mg +1.32, Si1 +0.05 (principal values −0.16, −0.16 and +0.47), Si2 −0.21 (principal values −0.73, −0.73 and +0.82), Si3 +0.02 (principal values −0.96, −0.20 and +1.22).", "The crystal has no gap in r²SCAN, and a separate run found one of 0.14 eV in HSE06.", "Where the gap without exact exchange is narrow or closed, as it is here, HSE06's electronic permittivity can be far off.", "The remaining notes are on the crystal's structure and ground state.", "The ground state's bands, in r²SCAN, touch or overlap only slightly, and that functional can close a real gap."]}, "run_times": {"this_property": ["HSE06 single point (48 atoms, 3×3×3 k-mesh): 56 s on 16 vCPUs (AMD EPYC).", "HSE06 DFPT permittivity and Born charges with their ground state (48 atoms, 3×3×3 k-mesh): 69 min on 32 vCPUs (AMD EPYC).", "Together these used 37 vCPU-hours."]}}